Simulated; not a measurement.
{"formula": "ZnBe2Se3", "space_group": "Cc", "property": "point defect", "of": {"defect": "Zn vacancy"}, "method": {"name": "r²SCAN supercell at one k-point, searched from several starting structures in PBEsol, corrected for its size, and set against HSE06's band edges", "program": "VASP 6.6.1, with our DFT code for the band edges and the permittivity, and pydefect 0.10.1 for the correction", "known_error": "This sort of defect wasn't checked systematically, but donors' levels deeper than 0.1 eV were 0.4 eV from measured ones on average, and anion vacancies' 0.6 eV, and localised holes were up to 0.8 eV too deep; formation energies were 0.5 eV off for Schottky and Frenkel pairs, nearly all in halides, and a like calculation of neutral oxygen vacancies was 0.8 eV off."}, "notes": ["Charges from +4 to −2 were calculated, in a supercell of 48 atoms whose images lie 9.9 Å apart. There, at one mean-value k-point, away from Γ, VASP relaxed 33 defect structures with PBEsol, and then, with r²SCAN, the best at each charge that the defect held. A relaxation stops, often at its first step in the second functional, once it is predicted to gain under 4 meV more in the first or 8 meV in the second, and that gain is counted. One that runs out of steps may have up to 50 meV left. The size correction (after Kumagai and Oba) uses a static permittivity of 8.2 to 8.3 by axis.", "At a charge of 0 or above, the vacancy's holes can bond the anions around it in many ways. So further starting structures brought those anions together, or moved one towards the empty site. The most promising new structures, if any, were also relaxed in r²SCAN, and count where it finds them clearly lower. A still lower one isn't ruled out.", "The remaining notes are on the crystal's structure and ground state.", "The gap in r²SCAN is typically 20 to 30% too narrow, by our tests."], "caution": "Some of these results are doubtful; see the notes after them.", "values": {"host_band_gap_eV": 3.53, "stable_charges": null, "transition_levels": [{"charges": "0/-1", "above_valence_band_eV": null, "below_conduction_band_eV": null}, {"charges": "-1/-2", "above_valence_band_eV": 1.4, "below_conduction_band_eV": 2.14, "kind": "hole localised at the defect"}], "formation_energy_with_fermi_level_at_valence_band_top_eV": {"+2": 2.11, "0": null, "-1": 2.49, "-2": 3.89}, "formation_energy_with_fermi_level_in_mid_gap_eV": 0.36, "growth_for_these_energies": {"favours_the_defect": "most", "chemical_potentials_from_elements_at_0_K_eV": {"Zn": -1.7}, "in_equilibrium_with": ["the phases into which the crystal would decompose, in its place", "elemental Se", "solid ZnSe from the Materials Project"]}, "opposite_growth": {"chemical_potentials_from_elements_at_0_K_eV": {"Zn": 0.0}, "in_equilibrium_with": ["the phases into which the crystal would decompose, in its place", "elemental Zn"], "adds_to_formation_energy_eV": 1.7}, "unpaired_electrons": {"-1": 1, "-2": 0}}, "structure": {"cell": {"a": 6.517, "b": 11.322, "c": 6.505, "beta": 109.1}, "sites": [["Zn", "4a", 0, 0.0863, 0], ["Be", "4a", -0.0002, 0.4167, 0.0014], ["Be", "4a", 0.002, 0.2543, 0.502], ["Se", "4a", 0.1047, 0.4183, 0.3682], ["Se", "4a", 0.1349, 0.2621, 0.8701], ["Se", "4a", 0.1394, 0.0951, 0.3934]], "relaxed_in": "r²SCAN", "starting_structure": "a calculated one from the Alexandria database"}, "ground_state": {"method": "r²SCAN", "program": "our DFT code", "energy_above_hull_meV_per_atom": 14, "magnetic_order": "none"}, "notes_on_the_results": {"notes": ["Aligned by the mean electrostatic potential, HSE06's valence-band top lies 0.33 eV below r²SCAN's, and its conduction-band bottom 0.08 eV above r²SCAN's, whose gap is 3.12 eV with the supercell's settings. Unless it is said below, a deep level stays put while those edges move, so its depth changes by that edge's shift.", "At the level (−1/−2) the hole is localised on a single Se (one with 2 Be and 1 Zn neighbours). Its energy is taken from the orbital that it empties, in the distorted cell with that orbital filled, since r²SCAN would spread it out, and moves with the valence-band top from r²SCAN to HSE06. In our tests holes that spread this far over their neighbours came out 0.2 to 0.3 eV too deep in a cell of the usual size.", "At a charge of −2, its 4 nearest Se (at first 2.43 Å away) move about 0.1 Å inwards. At a charge of +2, one Se atom nearby moves 2.8 Å, into the empty site, and then has 3 Se at 2.50 to 2.60 Å. At a charge of −1 the defect has the localised hole. 48% of its orbital is on one Se, with 7% on another Se nearby. The first Se's 2 bonds to Be, of 2.17 Å, lengthen by 0.06 Å, and its bond to Zn, of 2.38 Å, lengthens by 0.06 Å.", "These energies put the crystal 14 meV per atom above its competing phases of other formulas, which is within the functional's error, so it is taken as level with them, which narrows the chemical potentials' range or fixes them.", "The following capture's numbers are only for information, and aren't settled, since the carrier is loosely trapped, and in GaN such a one's emission came out 0.8 eV too low. At a charge of −1 the defect can capture an electron from the conduction-band bottom, which frees 2.14 eV. The atoms then move, by 1.8 amu^½ Å in mass-weighted distance, and give 0.27 eV to phonons, so the emission peaks at 1.86 eV. Of that relaxation, 0.09 eV is the correction for the cell's size, mostly for the ions' polarisation beyond it. The motion and its forces are only those within the cell. By the forces that set off that motion, the phonons' mean energy is 45 meV, and so the Huang–Rhys factor is 6.1. That makes the band 0.26 eV wide at half its height in the cold, and 0.31 eV at 300 K. The two states' parabolas cross 3.2 eV up, which is the classical barrier to capture without light. Any error in HSE06's gap passes into these energies.", "These further numbers aren't settled. States at a charge of +1 and 0 aren't counted, since this method can't put a further, loosely held hole on the same footing as the trapped first one. If they are counted, then by r²SCAN's own states, at +4, +3, +2, +1, 0, −1 and −2, without the trapped one, (+2/0) lies 0.14 eV above the valence-band top, the metastable (+2/+1) lies 0.51 eV above the valence-band top and (0/−1) lies 0.63 eV above the valence-band top. A carrier in a wide orbital is counted from its band edge there, and moves with it from r²SCAN to HSE06. The energy of so spread a hole depends on the cell. At its one k-point, the perfect crystal's highest filled level lies 0.09 eV below the valence-band top.", "Whether a charge more positive than 0 is stable isn't known, since that turns on an energy that this method can't give.", "These numbers aren't settled, and are only for information. The charges that came out stable are +2, −1 and −2. With the Fermi level at the valence-band top, the formation energy came out at 2.39 eV or less at a charge of 0. A bound isn't a run's energy, but that of the next charge with a weakly bound carrier added. Counted from the valence-band top, the runs put the level (+2/−1) at 0.13 eV.", "With the Fermi level less than 1.59 eV below the conduction-band bottom its energy is below zero, so it would form until it had pushed the Fermi level back.", "At a charge of +2 it has in effect become Se on Zn's site beside a vacancy of Se. No barrier to that change was calculated, so a plain vacancy may persist, with other levels. Only the nearest neighbours are listed, so longer bonds may be left out. HSE06 often makes so wide a gap too narrow, by a few tenths of an eV or, in the widest, by over 2 eV, so levels may lie further from one edge or both than is given, and one just inside the true gap may be missed. The edges' error also passes into the formation energies of charged states, and of those with a shallow or localised carrier."]}, "run_times": {"this_property": ["Our DFT code, r²SCAN single point (12 atoms, 36 k-points): 9 s on 4 vCPUs (Intel Xeon 6975P-C).", "Our DFT code, HSE06 single point with band energies (12 atoms, 3×3×3 k-mesh, bands at 3 k-points): 64 s on 16 vCPUs (Intel Xeon Platinum 8488C).", "Our DFT code, r²SCAN single point with band energies (12 atoms, 100 k-points, bands at 4 k-points): 15 s on 4 vCPUs (AMD EPYC 9R14).", "Our DFT code, r²SCAN DFPT Γ-point phonons, permittivity and Born charges with their ground state (12 atoms, 36 k-points, further k-points of its own for the field's response): 31 s on 16 vCPUs (AMD EPYC).", "pydefect, finite-size charge corrections, 36 runs: 2 to 3 s each on 4 vCPUs, summing to 76 s.", "Its runs, timed or not, include those on the perfect crystal, and any on an element, but not those behind its hull of competing phases."]}}